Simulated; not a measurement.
{"formula": "MgZrO3", "space_group": "R-3", "property": "Bader charges", "method": {"name": "r²SCAN, with Bader's analysis of the density", "program": "our DFT code", "known_error": "In our tests on over 100 crystals, our DFT code's and VASP's mean charges of an element differed by 0.01 e in the median, and by about 0.3 e at most, in perchlorates, where our DFT code's match a calculation with all the electrons."}, "notes": ["A Bader charge is not an oxidation state: in a salt it's usually smaller, and in an alloy it also counts how the atoms share the space.", "Our own script averages the atoms' charges, and gives any maximum of the density on a bond between two like atoms of a non-metal or metalloid to those atoms.", "The remaining notes are on the crystal's structure and ground state.", "The gap in r²SCAN is typically 20 to 30% too narrow, by our tests."], "caution": "The crystal's structure or ground state is in some doubt; see the notes after the results.", "structure": {"cell": {"a": 5.335, "c": 14.124}, "sites": [["Mg", "6c", 0, 0, 0.1456], ["Zr", "6c", 0, 0, 0.3588], ["O", "18f", 0.0034, 0.3013, 0.251]], "relaxed_in": "r²SCAN", "starting_structure": "a calculated one from the Alexandria database"}, "values": {"mean_charges_e": {"Mg": 1.77, "Zr": 2.61, "O": -1.46}, "mean_basin_volumes_Å3": {"Mg": 4.9, "Zr": 10.2, "O": 14.3}}, "ground_state": {"method": "r²SCAN", "program": "our DFT code", "energy_above_hull_meV_per_atom": 70, "magnetic_order": "none"}, "notes_on_the_results": {"notes": ["The remaining notes are on the crystal's structure and ground state.", "Another structure of this formula, one from Alexandria in space group R3c, lies 23 meV per atom below the crystal."]}, "run_times": {"this_property": ["Our DFT code, r²SCAN single point with Bader charges (10 atoms, 7×7×7 k-mesh): 11 s on 4 vCPUs (AMD EPYC)."]}}